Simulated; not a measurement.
{"formula": "Y7Rh3", "space_group": "P6_3mc", "property": "orbital make-up of the electronic states", "method": {"name": "r²SCAN, with Löwdin's projections of the states", "program": "our DFT code", "known_error": "In our tests on 61 crystals, our DFT code and VASP agreed within 0.05 eV on a centre and 1 point on a share nine times in ten, but another choice of orbitals often changes a share by 10 to 60% of itself, and typically moves a centre by 0.1 eV, or by 0.3 for an early metal's d and 0.7 for a metal's p."}, "notes": ["Our DFT code projects the states on free atoms' orbitals, made orthogonal by Löwdin's method, and our own script averages over energy, so counts and shares are approximate.", "The remaining notes are on the crystal's structure and ground state.", "A real form can lie above another if it is made at high pressure or temperature. DFT can also misrank two forms, as r²SCAN puts rutile above anatase, and hcp Co above bcc."], "caution": "The crystal's structure or ground state is in some doubt; see the notes after the results.", "structure": {"cell": {"a": 9.823, "c": 6.229}, "sites": [["Y", "2b", "1/3", "2/3", 0], ["Y", "6c", 0.1246, 0.8754, 0.2037], ["Y", "6c", 0.4582, 0.5418, 0.5208], ["Rh", "6c", 0.1892, 0.8108, 0.7798]], "relaxed_in": "r²SCAN", "starting_structure": "a calculated one from the Materials Project"}, "values": {"filled_shells": null, "shares_at_the_fermi_level_percent": null}, "ground_state": {"method": "r²SCAN", "program": "our DFT code", "energy_above_hull_meV_per_atom": 6, "magnetic_order": "ferromagnetic"}, "notes_on_the_results": {"notes": ["A run for this analysis departs from the ground state's: a moment differs by 0.31 μB. So one of the two isn't converged, or they are in different states. For that reason its figures, which follow, don't count as the crystal's values. Filled states per atom, of the shells that this analysis covers, with their centre, and in brackets their mean energies around the 10% and the 90% mark: Y 4d, 1.9 electrons at −1.81 eV (−3.26 to −0.25); Rh 4d, 8.5 electrons at −2.70 eV (−3.26 to −1.99). Energies are from the Fermi level, and states are counted down to −12 eV, or −17 for Y 4d. A shell may have gaps between its marks, and a little weight in a distant band can pull either one far out. The d shell of Y is wide enough to take in part of its neighbours' states, so its count can be too high.", "A run for this analysis departs from the ground state's: a moment differs by 0.31 μB. So one of the two isn't converged, or they are in different states. For that reason its figures, which follow, don't count as the crystal's values. States at the Fermi level, per eV and per atom of each element: Y 4d 0.704 and Rh 4d 0.157. So the states there are 80% Y 4d, 8% Rh 4d and 12% in other orbitals. The d shell of Y is wide enough to take in part of its neighbours' states, so its share can be too high. All the states, of both spins, per eV and atom: 0.616 at the Fermi level. Below it they average 0.715 over 0.3 eV and 0.600 over 1.5 eV, and above it 1.375 and 1.132. Within 1.5 eV of the Fermi level, and averaged over about 0.1 eV, that density is highest (1.88) at +0.30 eV, and stays above half of that from +0.08 to +0.72 eV. It is lowest (0.38) at +1.45 eV.", "The remaining notes are on the crystal's structure and ground state.", "The crystal lies 6 meV per atom above another structure of this formula, one built by analogy with a form of Pr₇Ru₃, in space group Pnma.", "DFT often gives a metal weak moments that the real one lacks, so this one's may not be real."]}, "run_times": {"this_property": ["Our DFT code, r²SCAN single point with density of states, 4 runs (20 atoms, 704-point k-mesh for the density of states, spin-polarised): from 3.1 min (96 k-points) to 5.3 min (441 k-points) on 16 vCPUs (AMD EPYC), summing to 16 min."]}}